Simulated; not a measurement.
{"formula": "SrGa2S4", "space_group": "Fddd", "property": "the electronic and static permittivities, Born charges and optical vibrations at Γ", "method": {"name": "the dielectric response, starting from the crystal as relaxed in r²SCAN+rVV10", "program": "our DFT code", "run_in": "r²SCAN+rVV10", "as_run": ["Our DFT code calculated the response to a field by perturbation theory in r²SCAN, and the vibrations at Γ from displacements in r²SCAN+rVV10, for the relaxed crystal."], "by_quantity": ["birefringence: r²SCAN, of the electrons alone, at long wavelengths; in size", "electronic permittivity: r²SCAN", "refractive index: r²SCAN, of the electrons alone, at long wavelengths"], "in_general": "Perturbation theory gives the electronic permittivity and, except in most magnets, the Born charges. Where it can't take the ground state's functional, another stands in. Harmonic vibrations give the ions' part. Against measurements, r²SCAN's electronic permittivity was typically 5% off (HSE06's 2%), at worst 31% high or 66% low, and the top frequency 3%. Across 120 crystals, r²SCAN's static permittivity was typically 4% off below 20, and 21% above. Our DFT code gives the electrons' response and force constants. A repeat uses VASP. Our own scripts take slopes where runs give only forces or Berry phases, impose symmetry and sum rules, find the modes, and apply Gonze and Lee's formulas."}, "notes": ["Our DFT code calculated the response to a field by perturbation theory in r²SCAN, and the vibrations at Γ from displacements in r²SCAN+rVV10, for the relaxed crystal."], "values": {"electronic_permittivity": "4.9 (in r²SCAN)", "static_permittivity": 8.6, "refractive_index": "2.214 (in r²SCAN)", "birefringence": "0.218 (in r²SCAN)", "lowest_optical_vibration_at_Γ_in_cm⁻¹": 59, "highest_vibration_at_Γ_without_the_longitudinal_shift_in_cm⁻¹": 412, "highest_vibration_at_Γ_with_the_longitudinal_shift_in_cm⁻¹": 412}, "structure": {"origin_choice": 2, "cell": {"a": 12.203, "b": 20.492, "c": 20.821}, "sites": [["Sr", "8a", 0.125, 0.125, 0.125], ["Sr", "8b", 0.125, 0.125, 0.625], ["Sr", "16g", 0.125, 0.125, 0.3732], ["Ga", "32h", 0.0854, 0.3039, 0.2498], ["Ga", "32h", 0.1237, 0.2623, 0.7506], ["S", "32h", 0.0011, 0, 0.9173], ["S", "32h", 0.0013, 0.2504, 0.6676], ["S", "32h", 0.0051, 0.3446, 0.4989], ["S", "32h", 0.0147, 0.0782, 0.7511]], "relaxed_in": "r²SCAN+rVV10", "starting_structure": "a calculated one from the Materials Project"}, "notes_on_the_results": {"notes": ["Electronic permittivity ε∞, with the ions held: 5.37 along a, 4.93 along b and 4.41 along c, with a mean of 4.90. Well below the gap and above the vibrations, the mean gives a refractive index of 2.214, and the birefringence is 0.218.", "Born charges in e, as means over directions, with their range over an element's sites: Sr +2.52 to +2.54, Ga +2.53 to +2.60, S −1.97 to −1.87.", "Static permittivity, with the ions free and the cell held: 9.23 along a, 9.00 along b and 7.43 along c, with a mean of 8.55. Of the 3.65 that the ions add to the mean, 0.47 comes from the vibration at 219 cm⁻¹ (kinetic energy 77% S and 14% Ga) and 0.46 from that at 201 cm⁻¹ (80% S and 15% Sr). The lowest vibration that adds 0.1 or more is at 94 cm⁻¹ (46% Sr, 29% Ga and 24% S), and adds 0.14. The polar vibrations' mean frequency, weighted by what each adds and taken over inverse squares, is 180 cm⁻¹. That leaves out those under 93 cm⁻¹, which together add only 0.04.", "Optical vibrations at Γ, without the longitudinal shift, run from 59 to 412 cm⁻¹, and number 165. The lowest one's kinetic energy is 59% Ga and 38% S, and the highest one's 71% S and 29% Ga. With the field that a long polar wave brings, the polar vibrations reach 411 cm⁻¹ at most, so the highest frequency is still the 412 of one that isn't polar."]}, "run_times": {"this_calculation": ["Our DFT code, r²SCAN+rVV10 finite-difference Γ-point phonons with their ground state (56 atoms, 2×2×2 k-mesh): 18 min on 16 vCPUs (Intel Xeon).", "Our DFT code, r²SCAN DFPT permittivity and Born charges with their ground state (56 atoms, 2×2×2 k-mesh, 2×2×2 k-mesh for the density and further k-points of its own for the field's response): 3.2 min on 16 vCPUs (AMD EPYC).", "Together these used 5.7 vCPU-hours."]}}